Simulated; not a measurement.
{"formula": "HgTe", "space_group": "F-43m", "property": "band gap", "method": {"name": "HSE06, without phonons or spin–orbit coupling, but for the values that name the coupling", "program": "dft", "known_error": "In our tests HSE06 closed several narrow gaps, of up to 0.3 eV, and an optical one of 0.75 eV. A zero can also be false where the real crystal has a lower symmetry."}, "notes": ["The calculation keeps the crystal's symmetry, so it could miss a gap that needs orbitals or charges to order, or atoms to pair."], "caution": "The crystal's structure or ground state is in some doubt; see the notes after the results.", "structure": {"cell": {"a": 6.526}, "sites": [["Hg", "4a", 0, 0, 0], ["Te", "4c", 0.25, 0.25, 0.25]], "relaxed_in": "r²SCAN+rVV10", "starting_structure": "a measured one from the Crystallography Open Database"}, "values": {"band_gap_eV": 0.0, "band_gap_with_spin_orbit_eV": 0.0}, "measured": ["The measured band gap is 0 eV, a semimetal, at an unstated temperature, taken here to be of the form with space group F-43m (quoted by Martinez, arXiv:1908.08849, 2019).", "A measured gap includes the effects of vibrations and of spin–orbit coupling, which usually narrow it, and an optical one is lower again by the exciton's binding. Where the gap is indirect, a value that isn't said to be direct or indirect may be the lowest direct gap."], "ground_state": {"method": "r²SCAN+rVV10", "program": "dft", "energy_above_hull_meV_per_atom": 0, "band_gap_eV": 0.0, "band_gap_with_spin_orbit_eV": 0.0, "magnetic_order": "none"}, "notes_on_the_results": {"notes": ["The bands touch, cross or nearly do, so any gap is under 0.05 eV.", "The band edges aren't followed once the gap has closed, so how far the bands overlap or have crossed is unknown.", "When HSE06 is made self-consistent with spin–orbit coupling, any gap is still under 0.05 eV.", "The remaining notes are on the crystal's structure and ground state.", "The ground state's bands, in r²SCAN+rVV10, touch or overlap only slightly, and that functional can close a real gap."]}, "run_times": {"this_property": ["HSE06 single point (2 atoms, 6×6×6 k-mesh): 9 s on 16 vCPUs (AMD EPYC).", "HSE06+SOC single point (2 atoms, 6×6×6 k-mesh): 36 s on 16 vCPUs (AMD EPYC).", "Together these used 12 vCPU-minutes."]}}